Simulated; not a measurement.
{"formula": "C15H10CsNO4", "space_group": "P2_1", "property": "orbital make-up of the electronic states", "method": {"name": "r²SCAN+rVV10, with Löwdin's projections of the states", "program": "our DFT code", "known_error": "In our tests on 61 crystals, our DFT code and VASP agreed within 0.05 eV on a centre and 1 point on a share nine times in ten, but another choice of orbitals often changes a share by 10 to 60% of itself, and typically moves a centre by 0.1 eV, or by 0.3 for an early metal's d and 0.7 for a metal's p."}, "notes": ["Our DFT code projects the states on free atoms' orbitals, made orthogonal by Löwdin's method, and our own script averages over energy, so counts and shares are approximate.", "A shell's centre is the mean energy of the middle 80% of its filled states, over all its element's atoms, and its marks are the means around their 10% and 90% points. Its count includes its share of the bonds, so a formally empty shell has one too.", "Energies are from the valence-band top, and states are counted down to −12 eV, or −17 for Cs 5p. A shell may have gaps between its marks, so its centre is a mean and needn't be a level. Weight in a distant band can pull a mark far out, and the centre too.", "The shares of the highest filled and the lowest empty state are means over any states that are degenerate with them. Those within 0.3 eV can differ, since a flatter band nearby can outweigh that state.", "The rest of the states lies in shells that aren't named, such as most elements' outer s, or in no orbital, as between the atoms. Most metals' empty p shells aren't projected on, so their neighbours' counts and shares take in part of that weight.", "The empty d shell of Cs isn't projected on, so the other atoms' shares take in part of that weight.", "These states are calculated without spin–orbit coupling, which would split Cs 5p.", "The remaining notes are on the crystal's structure and ground state.", "The gap in r²SCAN+rVV10 is typically 20 to 30% too narrow, by our tests."], "caution": "Some of these results are doubtful; see the notes after them.", "values": {"filled_shells": {"Cs 5p": {"electrons_per_atom": 6.0, "centre_eV": -6.53, "lower_mark_eV": -7.2, "upper_mark_eV": -5.2}, "C 2p": {"electrons_per_atom": 2.7, "centre_eV": -5.13, "lower_mark_eV": -9.8, "upper_mark_eV": -1.4}, "O 2p": {"electrons_per_atom": 4.7, "centre_eV": -2.82, "lower_mark_eV": -6.5, "upper_mark_eV": -0.2}, "N 2p": {"electrons_per_atom": 3.5, "centre_eV": -5.99, "lower_mark_eV": -11.6, "upper_mark_eV": -1.3}, "H 1s": {"electrons_per_atom": 0.7, "centre_eV": -5.66, "lower_mark_eV": -10.5, "upper_mark_eV": -3.1}}, "shares_within_0.3_eV_of_the_valence_band_top_percent": {"O 2p": 74, "C 2p": 23, "H 1s": 1, "the rest": 2}, "shares_within_0.3_eV_of_the_conduction_band_bottom_percent": {"C 2p": 83, "O 2p": 14, "the rest": 3}, "shares_of_the_highest_filled_state_percent": {"C 2p": 63, "O 2p": 35, "the rest": 1}, "shares_of_the_lowest_empty_state_percent": {"C 2p": 83, "O 2p": 14, "the rest": 2}}, "structure": {"cell": {"a": 8.489, "b": 6.575, "c": 11.203, "beta": 93.14}, "sites": [["Cs", "2a", 0.137, -0.0385, 0.0851], ["C", "2a", -0.0162, 0.6006, 0.388], ["C", "2a", 0.0172, 0.6098, 0.5119], ["C", "2a", 0.1022, 0.5626, 0.3117], ["C", "2a", 0.1692, 0.5778, 0.559], ["C", "2a", 0.203, 0.5812, 0.6887], ["C", "2a", 0.2476, 0.3832, 0.9175], ["C", "2a", 0.2599, 0.5394, 0.3565], ["C", "2a", 0.2928, 0.5434, 0.4823], ["C", "2a", 0.3853, 0.4933, 0.8589], ["C", "2a", 0.4377, 0.6891, 0.9199], ["C", "2a", 0.4285, 0.0099, 0.548], ["C", "2a", 0.4598, 0.0115, 0.6722], ["C", "2a", 0.3867, 0.5214, 0.2809], ["C", "2a", 0.4497, 0.5221, 0.5286], ["C", "2a", 0.4836, 0.512, 0.6581], ["O", "2a", 0.106, 0.6315, 0.7602], ["O", "2a", 0.2056, 0.4522, 0.0157], ["O", "2a", 0.1945, 0.2264, 0.8657], ["O", "2a", 0.3826, 0.9941, 0.2962], ["N", "2a", 0.3539, 0.5206, 0.7297], ["H", "2a", 0.0751, 0.14, 0.4272], ["H", "2a", 0.1348, 0.1252, 0.6498], ["H", "2a", 0.0747, 0.5507, 0.2163], ["H", "2a", 0.3486, 0.8073, 0.9051], ["H", "2a", 0.309, -0.0033, 0.5098], ["H", "2a", 0.3631, 0.0076, 0.7316], ["H", "2a", 0.4557, 0.6605, 0.0154], ["H", "2a", 0.3592, 0.5193, 0.1851], ["H", "2a", 0.4833, 0.3855, 0.8648], ["H", "2a", 0.5479, 0.7434, 0.8859]], "relaxed_in": "r²SCAN+rVV10", "starting_structure": "a measured one from the Crystallography Open Database"}, "ground_state": {"method": "r²SCAN+rVV10", "program": "our DFT code", "energy_above_hull_meV_per_atom": 161, "magnetic_order": "none"}, "notes_on_the_results": {"notes": ["What a shell has below the lowest energy that is counted, as in the 2s bands of N, O and F, is left out, so its count can be short. That limit may run through a band here, so the marks and centres of N 2p and H 1s may depend on it.", "The highest energy at which Cs 5p holds most of the states is −6.51 eV, with no empty range between that and the next filled states.", "The remaining notes are on the crystal's structure and ground state.", "The crystal's relaxation moved far from the starting structure.", "Its volume ends 6% smaller and its cell's a ends 6% shorter than in the measured structure from which it began. The calculation leaves out thermal and zero-point expansion."]}, "run_times": {"this_property": ["Our DFT code, r²SCAN+rVV10 single point with density of states (62 atoms, 36 k-points, 315-point k-mesh for the density of states): 3.5 min on 16 vCPUs (AMD EPYC)."]}}